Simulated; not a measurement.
{"formula": "Tl3LaNd2Te6", "space_group": "C2/m", "property": "band gap", "method": {"name": "HSE06, without phonons or spin–orbit coupling, but for the values that name the coupling", "program": "our DFT code", "known_error": "In our tests on six semiconductors with 4f electrons in the core, HSE06's gap was narrower than the measured one, mostly an edge of absorption, by 0.35 eV on average and by up to 0.6."}, "notes": ["Real 4f levels can lie within the gap, and absorb light below it.", "Coordinates of k are in the reciprocal axes of the conventional cell.", "The remaining notes are on the crystal's structure and ground state.", "Nd is calculated as trivalent, with its 4f electrons held in the core, so their moment and levels are left out. Its PAW file is pslibrary's, regenerated with an added f projector that was set by agreement with VASP.", "The ground state's values with spin–orbit coupling are our DFT code's without it, plus the changes that VASP finds in r²SCAN, since our DFT code can't add it with our PAW files that hold 4f electrons in the core."], "caution": "The crystal's structure or ground state is in some doubt; see the notes after the results.", "values": {"band_gap_eV": 1.07, "gap_type": "indirect", "valence_top_at": "zone-boundary point k = (0, 0, 0.5)", "conduction_bottom_at": "zone-boundary point k = (0.5, 0.5, −0.5)", "least_direct_gap_eV": 1.93, "least_direct_gap_at": "zone-boundary point k = (0, 0, 0.5)", "band_gap_with_spin_orbit_eV": 0.97, "least_direct_gap_with_spin_orbit_eV": 1.77}, "structure": {"cell": {"a": 7.904, "b": 13.689, "c": 8.482, "beta": 108.09}, "sites": [["Tl", "2a", 0, 0, 0], ["Tl", "4g", 0, 0.3343, 0], ["La", "2d", 0, 0.5, 0.5], ["Nd", "4h", 0, 0.1668, 0.5], ["Te", "4i", 0.2369, 0, 0.7233], ["Te", "8j", 0.2436, 0.3313, 0.7246]], "relaxed_in": "r²SCAN+rVV10", "starting_structure": "a calculated one from the Alexandria database"}, "ground_state": {"method": "r²SCAN+rVV10", "program": "our DFT code", "energy_above_hull_meV_per_atom": 0, "band_gap_eV": 0.88, "band_gap_with_spin_orbit_eV": 0.78, "magnetic_order_without_4f_moments": "none"}, "notes_on_the_results": {"notes": ["The gap with spin–orbit coupling is HSE06's, less the 0.10 eV that the coupling takes from the gap in VASP's r²SCAN on this structure. That is only an estimate, and may be too wide, since VASP's band edges weren't searched for. The least direct gap with it is estimated in the same way. The coupling can't be added in our DFT code, since our PAW files with 4f electrons in the core are only scalar-relativistic.", "The remaining notes are on the crystal's structure and ground state.", "The ground state's band edges weren't searched for again with spin–orbit coupling, so its gap with that may be too wide."]}, "run_times": {"this_property": ["Our DFT code, HSE06 single point with band energies (12 atoms, 36 k-points, bands at 4 k-points): 2.9 min on 32 vCPUs (Intel Xeon)."]}}